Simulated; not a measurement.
{"material": "Pd₃In₇ with Zn on 6 of 14 In sites", "family": "alloyed compounds of solder joints and wire bonds", "design": {"compound": "Pd3In7", "pad_additive": "none", "pad_percent": 20, "solder_additive": "Zn", "solder_percent": 40}, "formula": "Pd3In4Zn3", "started_from": "a structure of the plain compound from a list of calculated crystals, which a learned potential may have relaxed", "space_group_of_that_start": "Im-3m", "method": "r²SCAN, at 0 K, with the cell and atoms relaxed and without spin–orbit coupling", "check_against_measurements": {"summary": "For plain compounds the change of volume passed its check against diffraction, where differences between two missed by 1.6 percentage points (root mean square, 106 crystals), or 2.1 for those of Fe and Co (19). So did an additive's effect on it in alloys without Fe or Co, missing by 0.8 in 10 series. The heat was compared with calorimetry on 52 crystals, and on 11 additions, whose effects it missed by 3.7 kJ for each mole of atoms, against a bar of 2.5, and the energy above rivals is unchecked.", "properties": {"change of volume": {"bar": "missed, with an error in an additive's effect of 1.01 percentage points in alloys with Fe or Co, the only ones that missed, against a bar of 1 and 1.7 for predicting no change", "least_change_taken_as_resolved": "2.2 percentage points"}, "heat of reaction": {"bar": "missed, with an error in a change of 11 kJ for each mole of atoms, against a bar of 8 and 27 for predicting no change", "least_change_taken_as_resolved": "11.1 kJ/mol of atoms"}}}, "warnings": "The compound is in the lowest of the ordered structures that were tried, which isn't always the one that is known, and it may form only when hot or under pressure. Most measured compounds of Cu, Ni, Fe and Co give out more heat than is calculated, so a positive heat needn't mean that one doesn't form. The rivals are the elements and a list of binary compounds, calculated in the same way, with no solid solutions or ternary compounds. Phonons aren't tested.", "volume_change_on_forming_from_the_solid_elements_percent": -0.35, "heat_of_formation_kJ_per_mole_of_atoms": -31.05, "energy_above_its_rivals_kJ_per_mole_of_atoms": 9.49, "rivals_lowest_mixture_by_shares_of_the_atoms": {"Zn": 0.171, "Pd3In7": 0.571, "PdZn": 0.257}, "largest_move_of_an_atom_on_relaxing_angstrom": 0.19, "largest_strain_of_the_cells_shape_percent": 5.1, "passes_the_test_of_stability": false, "test_of_stability": "On relaxing, no atom moves by over 0.6 Å and the cell's shape strains by at most 12%. The crystal also lies at most 5 kJ for each mole of atoms above its rivals, or, if the compound without additives already lies above its own rivals, at most 5 kJ more than that.", "volume_cubic_angstrom_per_atom": 19.246, "density_g_per_cm3": 8.409, "structure_before_relaxing": {"cell_angstrom": [[-4.5783, 4.5783, 4.5783], [4.5783, -4.5783, 4.5783], [4.5783, 4.5783, -4.5783]], "symbols": ["In", "In", "Zn", "In", "Zn", "Zn", "Zn", "In", "Zn", "In", "In", "In", "Zn", "In", "Pd", "Pd", "Pd", "Pd", "Pd", "Pd"], "fractional_positions": [[0.25, 0.5, 0.75], [-0.0, 0.0, 0.67662], [0.0, 0.0, 0.32338], [0.5, 0.75, 0.25], [0.25, 0.75, 0.5], [0.67662, 0.67662, 0.67662], [0.0, 0.67662, 0.0], [0.32338, 0.0, 0.0], [0.75, 0.25, 0.5], [0.32338, 0.32338, 0.32338], [0.0, 0.32338, 0.0], [0.5, 0.25, 0.75], [0.67662, 0.0, 0.0], [0.75, 0.5, 0.25], [0.65289, 0.0, 0.65289], [0.65289, 0.65289, 0.0], [0.34711, 0.0, 0.34711], [-0.0, 0.34711, 0.34711], [0.0, 0.65289, 0.65289], [0.34711, 0.34711, 0.0]]}, "structure_after_relaxing": {"cell_angstrom": [[-4.7036, 4.7036, 4.3496], [4.7036, -4.7036, 4.3496], [4.7036, 4.7036, -4.3496]], "symbols": ["In", "In", "Zn", "In", "Zn", "Zn", "Zn", "In", "Zn", "In", "In", "In", "Zn", "In", "Pd", "Pd", "Pd", "Pd", "Pd", "Pd"], "fractional_positions": [[0.25174, 0.5062, 0.74555], [-0.00557, -0.00557, 0.65584], [-0.00609, -0.00609, 0.29678], [0.5062, 0.76065, 0.25446], [0.23851, 0.73851, 0.5], [0.69714, 0.69714, 0.70322], [-0.00609, 0.69714, 0.0], [0.33859, -0.00557, 0.0], [0.73851, 0.23851, 0.5], [0.33859, 0.33859, 0.34416], [-0.00557, 0.33859, 0.0], [0.5062, 0.25174, 0.74555], [0.69714, -0.00609, 0.0], [0.76065, 0.5062, 0.25446], [0.63934, -0.01408, 0.65342], [0.66308, 0.66308, 0.0], [0.3325, -0.01408, 0.34658], [-0.01408, 0.3325, 0.34658], [-0.01408, 0.63934, 0.65342], [0.34331, 0.34331, 0.0]]}, "additives_sites": "One ordered arrangement, the lowest that the learned potential PET-MAD found on relaxing candidates. It also gave the starting volume.", "unused_percentage": "Where the design's additive is \"none\", nothing is added, and the percentage beside it has no effect.", "run_times": ["search of arrangements with the learned potential PET-MAD (20 atoms): 81 s on 16 vCPUs (AMD EPYC).", "r²SCAN relaxation of the cell, 2 runs (20 atoms): 211 to 570 s each on 16 vCPUs (AMD EPYC, Intel Xeon).", "r²SCAN bands in the DFT code (20 atoms): 35 s on 16 vCPUs (AMD EPYC)."]}